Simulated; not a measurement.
{"what": "Modifying a surface, as before an etch: added S, on bare NiSi(010), in the setting Pnma, whose b is the shortest axis", "coverage": "1 S atom in the cell, which is 0.9 per nm², or 1/4 for each (1×1) cell of the unreconstructed face", "series": "The coverage changes, through 1, 4, 8, 12 and 16 in the cell.", "method": "Plane-wave PAW DFT in our DFT code, with a smooth cutoff centred on 570 eV, a shifted 3×3 mesh, a dipole correction, and Gaussian smearing of 0.2 eV, extrapolated to zero. Slabs and gases were relaxed in r²SCAN+rVV10. RPBE and rev-vdW-DF2 are single points on the r²SCAN+rVV10 structures and lattice, and of those only rev-vdW-DF2 has dispersion. The cell keeps the untreated lattice, so a modified layer can be strained. Energies have no zero-point, thermal or spin–orbit terms, and none is a barrier. Each slab's energy had a search for lower electronic states, spin-polarised ones included. Each gas is the lowest of a few shapes, in each functional's own lowest spin, which needn't be the measured ground state.", "starting_surface": "Ni₄₀Si₄₀, over 112.9 Å². The slab was cut from the bulk crystal, with 5 atomic layers. The lowest 2 are held at the bulk's places. This five-layer slab takes a (1×2) distortion of up to 0.5 Å, which is calculated and not a measured one, and an adsorbate can change it.", "search": "Basin hopping with short anneals, on the learned potentials PET-MAD-XS and PET-MAD-S (1.6), which have no spin, tried 4,540 structures, with the added atoms on the surface, in its bonds and beneath it. The lowest structures with other added elements were also tried here, first on a learned potential. The surface's own atoms could move, but none was added or lost. A structure didn't count if a molecule had come off, if two like added atoms had bonded, if one lay among the held atoms, or if it stood over 6 Å above the starting top. DFT calculated 15 of them and relaxed 3, with PET-MAD-S choosing the optimiser's steps. DFT ranked them without spin, apart from the few that had a search for lower states, and then tried 1 of the others again with spin. The lowest in this cell needn't be the real surface's form, nor one that it can reach.", "known_errors": "This surface's values haven't been checked against measurements. On elemental metals, r²SCAN+rVV10 overbound 14 measured adatoms by a mean 12% of their bonds (0.41 eV), and RPBE erred by 5%. Against nine measured enthalpies of reactions among main-group gases, the bare electronic energies were off by a mean 2% (0.16 eV) in r²SCAN+rVV10, 8% in RPBE, 5% in rev-vdW-DF2 and 2% in HSE06. Against four of tungsten's fluorides, which also lack spin–orbit coupling, r²SCAN+rVV10 overbound by a mean 7% (0.9 eV). Removal energies haven't been checked against measurements, and aren't etch rates. They can jump by several eV between coverages, with how well the hole heals. Of about 1,600 whose remaining atoms another calculation also reached, a fifth were over 10% lower with the rest in its lowest known form. RPBE's removal energies can be far below the others'. In one test each on Si, TiN and HfO₂, relaxing the slabs in RPBE at its own volume raised them by 1, 5 and 19% (up to 0.65 eV), which closed under a fifth of that difference. A second search, twice as hard and from another seed, ended over 0.05 eV a cell above or below the first in 3 of 78 plain overlayers, and in 33 of 76 rebuilt layers. Those 33 differed by a median 3% of the mean reaction energy (0.04 eV), and four by over 10%. On the same structures and one k-point, VASP differed from our DFT code by a mean 0.7% in both 173 reaction energies (0.01 eV) and 100 removal energies (0.03 eV). Lower structures can still have been missed. A rebuilt layer's shift of levels depends on the structure that its search ended in, which all the methods share. In 76 such layers a second search moved it by a mean 22% (0.24 eV) in r²SCAN+rVV10, and by up to 2 eV, with a change of sign. It moved 78 plain overlayers' shifts by a mean 4%, and seven of those by 0.05 to 0.5 eV.", "lowest_structure_in_r²SCAN+rVV10": "Back bonds broken in the cell: 4. Added atoms that lie beneath a neighbour: 0.", "reaction_energies_eV (negative is downhill)": [{"reaction": "1/2 S₂(g) → S(surface)", "mean_from_the_starting_surface": {"r²SCAN+rVV10": -2.8, "RPBE": -1.93, "rev-vdW-DF2": -2.65}, "methods_on_its_sign": "they agree"}, {"reaction": "S(g) → S(surface)", "mean_from_the_starting_surface": {"r²SCAN+rVV10": -5.23, "RPBE": -4.27, "rev-vdW-DF2": -5.11}, "methods_on_its_sign": "they agree"}, {"reaction": "H₂S(g) → S(surface) + H₂(g)", "mean_from_the_starting_surface": {"r²SCAN+rVV10": -1.98, "RPBE": -1.16, "rev-vdW-DF2": -1.88}, "methods_on_its_sign": "they agree"}], "taking_off_an_atom": {"about": "The energy to take one atom of the surface into the gas, alone or with ligands from within 5 Å. PET-MAD-S ranked up to 12 unlike atoms that have enough within that reach, mostly with only their own and the nearest others, and DFT relaxed what the easiest of those left behind. That had no further search, so each value is an upper bound on its reaction's energy in this cell. A lone atom was taken from a modified site. Bonds and moves are net changes, since a like atom can drop into the hole. Only these products were tried.", "from_this_surface": [{"leaves_as": "Ni(g)", "its_unpaired_electrons_in_r²SCAN+rVV10": 2, "energy_eV": {"r²SCAN+rVV10": 6.12, "RPBE": 5.32, "rev-vdW-DF2": 6.1}, "methods_on_the_sign": "they agree", "bonds_cut": {"Ni–Si": 4, "Ni–S": 1}, "atoms_tried": 1, "largest_move_of_the_rest_Å": 0.49}, {"leaves_as": "SiS(g)", "its_unpaired_electrons_in_r²SCAN+rVV10": 0, "energy_eV": {"r²SCAN+rVV10": 4.75, "RPBE": 3.36, "rev-vdW-DF2": 4.39}, "methods_on_the_sign": "they agree", "bonds_cut": {"Ni–Si": 6, "Ni–S": 1, "Si–S": 2}, "net_bonds_gained_by_the_rest": {"Ni–Ni": 1, "Si–Si": 2, "Ni–Si": 3}, "its_ligands": "It had none of its 1 ligand, and took 1 from other atoms.", "atoms_tried": 5, "largest_move_of_the_rest_Å": 1.27}], "from_the_starting_surface": [{"leaves_as": "Ni(g)", "its_unpaired_electrons_in_r²SCAN+rVV10": 2, "energy_eV": {"r²SCAN+rVV10": 5.79, "RPBE": 5.2, "rev-vdW-DF2": 5.89}, "methods_on_the_sign": "they agree", "bonds_cut": {"Ni–Si": 4}, "atoms_tried": 3, "largest_move_of_the_rest_Å": 0.39, "with_the_rest_in_its_lowest_known_form": {"about": "Another calculation reached a lower structure of the remaining atoms, by taking NiO off the surface with added O (1 in the cell). Getting there from this one may take several hops, which weren't calculated.", "energy_eV": {"r²SCAN+rVV10": 5.63, "RPBE": 5.11, "rev-vdW-DF2": 5.75}}}]}, "the_modified_layer": {"about": "All in r²SCAN+rVV10, as means over each group. For the surface's own atoms, two numbers are the values before and after the modification. Bonds are judged by distance. A back bond joins two of the starting surface's atoms, other than H and terminal groups, and counts as broken once it's 25% longer or another atom has gone into it. ICOHP (more negative for a stronger covalent bond, and not a bond energy) and the bond order ICOBI come from our DFT code's own, still provisional projection, and compare only between bonds of the same elements. Bader's charges are left out where their basins are in doubt. Löwdin's depend on the projection, and show only trends.", "added_atoms": [{"atoms": "1 S, bonded to 1 Ni and 2 Si", "height_over_those_Å": 1.4, "Bader_charge_e": -1.16, "Löwdin_charge_e": -0.18, "S–Ni": {"length_Å": 2.352, "ICOHP_eV": -1.59, "ICOBI": 0.28}, "S–Si": {"length_Å": 2.228, "ICOHP_eV": -5.56, "ICOBI": 0.8}}], "lowest_and_highest_added_atom_over_the_starting_top_Å": [1.42, 1.42], "mean_distance_to_the_nearest_like_added_atom_Å": {"S": 10.18}, "the_surface's_atoms": [{"atoms": "1 Ni, bonded to 1 S of the added atoms", "rise_Å": 0.11, "Bader_charge_e": [-0.28, -0.32], "change_of_Löwdin_charge_e": 0.0, "back_bonds_an_atom": {"before": 5.0, "kept": 4.0, "broken": 1.0}, "kept_back_bonds": {"to": "Si", "length_Å": [2.323, 2.278], "ICOHP_eV": [-1.97, -2.08], "ICOBI": [0.32, 0.338]}}, {"atoms": "2 Si, bonded to 1 S of the added atoms", "rise_Å": 0.06, "Bader_charge_e": [0.3, 0.86], "change_of_Löwdin_charge_e": 0.17, "back_bonds_an_atom": {"before": 5.0, "kept": 4.0, "broken": 1.0}, "kept_back_bonds": {"to": "Ni", "length_Å": [2.386, 2.319], "ICOHP_eV": [-1.83, -2.09], "ICOBI": [0.298, 0.335]}}], "broken_back_bonds_in_the_cell": 4}, "levels_eV": {"work_function_before_and_after": {"r²SCAN+rVV10": [4.78, 4.96], "RPBE": [4.55, 4.71], "rev-vdW-DF2": [4.87, 5.02]}, "its_change": {"r²SCAN+rVV10": 0.17, "RPBE": 0.16, "rev-vdW-DF2": 0.15}}, "other_structures": {"others_that_r²SCAN+rVV10_relaxed_to_within_0.01_to_0.2_eV_a_cell": 0, "some_with_other_sites_or_bonds (which needn't be the next lowest)": [{"r²SCAN+rVV10_energy_above_this_one_eV_a_cell": 0.25, "added_atoms": "1 S bonded to 2 Ni and 1 Si. Broken bonds of the surface's own: 5. New ones: 1."}, {"r²SCAN+rVV10_energy_above_this_one_eV_a_cell": 0.35, "added_atoms": "1 S bonded to 2 Ni and 1 Si. Broken bonds of the surface's own: 0."}]}, "structure": {"about": "Relaxed in r²SCAN+rVV10, in Cartesian Å, and without its 32 deepest atoms.", "cell": [[10.179, 0.0, 0.0], [0.0, 11.095, 0.0], [0.0, 0.0, 26.0]], "added": ["S 7.66 6.41 10.04"], "others": ["Si 4.16 5.95 8.66", "Si 9.32 5.94 8.66", "Si 4.20 0.43 8.66", "Si 1.69 7.93 8.65", "Si 6.71 2.40 8.64", "Si 6.75 7.92 8.64", "Si 1.65 2.38 8.64", "Ni 7.53 4.54 8.63", "Si 9.28 0.37 8.60", "Ni 2.45 4.50 8.58", "Ni 4.98 3.83 8.57", "Ni 5.02 9.39 8.55", "Ni 2.49 10.06 8.54", "Ni 10.13 9.37 8.52", "Ni 10.11 3.84 8.52", "Ni 7.55 10.05 8.48", "Ni 5.14 7.24 7.06", "Ni 0.05 7.23 7.05", "Si 8.51 3.26 7.04", "Si 8.56 8.73 7.03", "Ni 0.02 1.73 7.02", "Si 3.47 8.78 7.02", "Si 3.45 3.26 7.02", "Ni 7.66 1.08 7.01", "Si 5.99 5.06 7.01", "Si 5.97 10.67 7.01", "Si 0.93 10.65 7.00", "Ni 5.12 1.74 7.00", "Ni 2.58 1.08 7.00", "Ni 2.59 6.61 6.99", "Si 0.96 5.07 6.99", "Ni 7.68 6.58 6.90", "Ni 7.58 10.04 5.38", "Ni 10.12 3.82 5.36", "Ni 5.03 9.37 5.36", "Ni 10.13 9.36 5.35", "Si 9.26 0.46 5.35", "Si 4.19 6.02 5.35", "Si 1.62 7.86 5.34", "Si 4.17 0.47 5.34", "Si 1.62 2.32 5.34", "Ni 2.49 10.05 5.33", "Ni 5.03 3.82 5.33", "Si 6.72 2.32 5.33", "Si 9.29 6.00 5.33", "Ni 7.58 4.51 5.33", "Ni 2.50 4.51 5.32", "Si 6.70 7.87 5.31"]}, "run_times": ["r²SCAN+rVV10 relaxation of the starting surface in our DFT code, with other functionals' single points (80 atoms): 3,146 s on 16 vCPUs (Intel Xeon).", "r²SCAN+rVV10 relaxations of a gas in our DFT code, with other functionals' single points, 6 runs (1 to 3 atoms): 29 to 671 s each on 8 vCPUs (AMD EPYC).", "relaxations with the treatment undone, on the learned potential PET-MAD-S (1.6): 111 s on 32 vCPUs (Intel Xeon).", "r²SCAN+rVV10 relaxations of the surfaces that products leave behind, in our DFT code, with other functionals' single points, 2 runs (79 atoms): 815 to 1,999 s each on 32 vCPUs (Intel Xeon).", "basin hopping on the learned potentials PET-MAD-XS and PET-MAD-S (1.6), 2 runs (81 atoms): 1,114 to 1,168 s each on 16 vCPUs (AMD EPYC).", "r²SCAN+rVV10 relaxations of a coverage's candidates in our DFT code, with other functionals' single points, 2 runs (81 atoms): 1,521 to 2,380 s each on 32 vCPUs (Intel Xeon).", "relaxations with a learned potential, and not DFT (81 atoms): 1 s on one shared H100."]}